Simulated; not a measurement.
{"formula": "Y2CuAu4Al3", "space_group": "P-4m2", "property": "Bader charges", "method": {"name": "r²SCAN, with Bader's analysis of the density", "program": "our DFT code", "known_error": "In our tests on over 100 crystals, our DFT code's and VASP's mean charges of an element differed by 0.01 e in the median, and by about 0.3 e at most, in perchlorates, where our DFT code's match a calculation with all the electrons."}, "notes": ["Sites are numbered by element in the order of the structure's list, and are given only where an element's atoms differ by 0.05 e or more.", "A Bader charge is not an oxidation state: in a salt it's usually smaller, and in an alloy it also counts how the atoms share the space.", "Our own script averages the atoms' charges, and gives any maximum of the density on a bond between two like atoms of a non-metal or metalloid to those atoms.", "Electrons between the atoms, as in an electride, count as an atom's unless the density has a maximum there.", "The values leave out spin–orbit coupling."], "structure": {"cell": {"a": 4.289, "c": 10.464}, "sites": [["Y", "2g", 0, 0.5, 0.2442], ["Cu", "1a", 0, 0, 0], ["Au", "1c", 0.5, 0.5, 0.5], ["Au", "1d", 0, 0, 0.5], ["Au", "2g", 0, 0.5, 0.8657], ["Al", "1b", 0.5, 0.5, 0], ["Al", "2g", 0, 0.5, 0.6325]], "relaxed_in": "r²SCAN", "starting_structure": "a calculated one from the Alexandria database"}, "values": {"mean_charges_e": {"Y": 1.8, "Cu": -0.03, "Au": -2.16, "Al": 1.69}, "charges_of_unlike_sites_e": {"Au1": -1.89, "Au2": -1.91, "Au3": -2.42, "Al1": 1.6, "Al2": 1.74}, "mean_basin_volumes_Å3": {"Y": 16.4, "Cu": 14.6, "Au": 30.0, "Al": 8.3}}, "ground_state": {"method": "r²SCAN", "program": "our DFT code", "energy_above_hull_meV_per_atom": 70, "magnetic_order": "none"}, "run_times": {"this_property": ["Our DFT code, r²SCAN single point with Bader charges (10 atoms, 432 k-points): 40 s on 4 vCPUs (AMD EPYC)."]}}